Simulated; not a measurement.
{"formula": "YPtAu2", "space_group": "I4/mmm", "property": "electric field gradients and quadrupole couplings", "method": {"name": "r²SCAN", "program": "dft", "known_error": "These runs use's own PAW data, which differ from the ground state's."}, "notes": ["The gradients are for atoms at rest. Vzz is the tensor's principal value of largest size. A coupling is the size of eQVzz/h, for the isotope's tabulated quadrupole moment Q (Stone, IAEA, INDC(NDS)-0833, 2021).", "Spin–orbit coupling is left out, which can move the gradients at and beside Pt and Au. In our tests it moved some heavy elements' by next to nothing, and Bi's in Bi₂Se₃ by over half.", "We haven't compared a gradient at Pt with measurement, so the known error doesn't cover it."], "caution": "Some of these results are doubtful; see the notes after them.", "values": {"sites": {"Y": {"Vzz_1e21_V_per_m2": 0.49, "asymmetry": 0.0}, "Pt": {"Vzz_1e21_V_per_m2": -24.3, "asymmetry": 0.0}, "Au": {"Vzz_1e21_V_per_m2": -0.66, "asymmetry": 0.0, "Vzz_axis": "along c", "isotope": "197Au", "quadrupole_coupling_size_MHz": 8.7, "highest_NQR_line_MHz": 4.35}}}, "structure": {"cell": {"a": 4.113, "c": 8.874}, "sites": [["Y", "2a", 0, 0, 0], ["Pt", "2b", 0, 0, 0.5], ["Au", "4d", 0, 0.5, 0.25]], "relaxed_in": "r²SCAN", "starting_structure": "a calculated one from the Alexandria database"}, "ground_state": {"method": "r²SCAN", "program": "dft", "energy_above_hull_meV_per_atom": 48, "magnetic_order": "none"}, "notes_on_the_results": {"notes": ["By Löwdin's projections in the DFT code, Au's d orbitals hold 9.65 electrons, and dxy + dx²−y² − (dxz + dyz)/2 − dz² is +0.01, with z along the axis of Vzz. These counts move charge from anions to cations, so they compare only between sites with like neighbours, and to about 0.03 electron. A positive imbalance makes Vzz more positive, but uneven p orbitals, which aren't counted, often outweigh it.", "The gradient at Pt is what is left of large parts that cancel.", "The gradient at Au is less sure than the known error says. Those of linear gold(I) were 11 to 38% too small, and those of square-planar gold(III) up to 1.9 mm/s off, most of all where the measured one is near zero.", "At Y and Pt, a coarser mesh of k-points may change the gradient by up to a quarter, or by 0.04 × 10²¹ V/m² where it is small."]}, "run_times": {"this_property": ["r²SCAN single point with electric field gradients (4 atoms, 16,000 k-points): 2.4 min on 4 vCPUs (Intel Xeon).", "r²SCAN single point with electric field gradients on a coarser k-mesh as a check (4 atoms, 5,488 k-points): 67 s on 4 vCPUs (Intel Xeon).", "r²SCAN single point (4 atoms, 3,200 k-points): 23 s on 4 vCPUs (AMD EPYC).", "Together these used 16 vCPU-minutes."]}}